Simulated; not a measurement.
{"formula": "Sc4CoIr2Zn", "space_group": "R-3m", "property": "electric field gradients and quadrupole couplings", "method": {"name": "r²SCAN", "program": "dft", "known_error": "These runs use the DFT code's usual PAW data, as the ground state did."}, "notes": ["The gradients are for atoms at rest. Vzz is the tensor's principal value of largest size. A coupling is the size of eQVzz/h, for the isotope's tabulated quadrupole moment Q (Stone, IAEA, INDC(NDS)-0833, 2021). A site's number counts its element's sites in the structure's order.", "Spin–orbit coupling is left out, which can move the gradients at and beside Ir. In our tests it moved some heavy elements' by next to nothing, and Bi's in Bi₂Se₃ by over half.", "The gradients are those of the magnetic state, whose order, uneven filling of the orbitals or slight distortion can give a site a gradient or an asymmetry that the structure's symmetry forbids. Where it makes a site's atoms differ, the largest is given. An NQR line leaves out the hyperfine field of that order, which would split it.", "The remaining notes are on the crystal's structure and ground state.", "r²SCAN puts the magnetic metals Cr, Fe and Co too low in energy beside many of their compounds, so one that has been made can seem unstable, most of all where that element is among its competing phases.", "r²SCAN can give a metal moments that are too large, or that the real one lacks, and can choose the wrong order."], "caution": "Some of these results are doubtful; see the notes after them.", "values": {"sites": {"Sc1": {"Vzz_1e21_V_per_m2": -0.07, "asymmetry": 0.0, "isotope": "45Sc", "quadrupole_coupling_size_MHz": 0.374, "highest_NQR_line_MHz": 0.08}, "Sc2": {"Vzz_1e21_V_per_m2": 0.1, "asymmetry": 0.0, "isotope": "45Sc", "quadrupole_coupling_size_MHz": 0.51, "highest_NQR_line_MHz": 0.109}, "Co": {"Vzz_1e21_V_per_m2": 0.5, "asymmetry": 0.0, "isotope": "59Co", "quadrupole_coupling_size_MHz": 5.06, "highest_NQR_line_MHz": 1.08}, "Ir": {"Vzz_1e21_V_per_m2": -1.68, "asymmetry": 0.0, "Vzz_axis": "along c (towards a neighbouring Sc)", "isotope": "191Ir", "quadrupole_coupling_size_MHz": 33.2, "highest_NQR_line_MHz": 16.6}, "Zn": {"Vzz_1e21_V_per_m2": -0.55, "asymmetry": 0.0, "isotope": "67Zn", "quadrupole_coupling_size_MHz": 1.61, "highest_NQR_line_MHz": 0.483}}}, "structure": {"cell": {"a": 4.559, "c": 22.362}, "sites": [["Sc", "6c", 0, 0, 0.1221], ["Sc", "6c", 0, 0, 0.3726], ["Co", "3a", 0, 0, 0], ["Ir", "6c", 0, 0, 0.2493], ["Zn", "3b", 0, 0, 0.5]], "relaxed_in": "r²SCAN", "starting_structure": "a calculated one from the Alexandria database"}, "ground_state": {"method": "r²SCAN", "program": "dft", "energy_above_hull_meV_per_atom": 8, "magnetic_order": "antiferromagnetic"}, "notes_on_the_results": {"notes": ["At Ir, a coarser mesh of k-points changes the gradient by 12%.", "By Löwdin's projections in the DFT code, Ir's d orbitals hold 8.16 electrons, and dxy + dx²−y² − (dxz + dyz)/2 − dz² is 0.00, with z along the axis of Vzz. These counts move charge from anions to cations, so they compare only between sites with like neighbours, and to about 0.03 electron. A positive imbalance makes Vzz more positive, but uneven p orbitals, which aren't counted, often outweigh it.", "The gradient at Ir is less sure than the known error says.", "At Sc1, Sc2, Co and Zn, a coarser mesh of k-points may change the gradient by up to a quarter, or by 0.04 × 10²¹ V/m² where it is small."]}, "run_times": {"this_property": ["r²SCAN single point with electric field gradients (16 atoms, 784 k-points, spin-polarised): 1.8 min on 16 vCPUs (Intel Xeon).", "r²SCAN single point with electric field gradients on a coarser k-mesh as a check (16 atoms, 432 k-points, spin-polarised): 2.3 min on 4 vCPUs (Intel Xeon).", "r²SCAN single point (16 atoms, 432 k-points, spin-polarised): 39 s on 16 vCPUs (AMD EPYC).", "Together these used 48 vCPU-minutes."]}}